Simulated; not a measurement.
{"formula": "La2Co2Si2C", "space_group": "C2/m", "property": "magnetic moments under pressure", "method": {"name": "r²SCAN, from cells of slightly less and more volume with the shape and atoms relaxed, at 0 K", "program": "dft", "known_error": "In our tests of r²SCAN on three strongly magnetic metals, the net moment's fall with pressure was within 12% of the measured one in two of them, but three times too small in YFe₂, and in 29 crystals whose d ln m/d ln V was 1 or more, another meta-GGA found no magnetic order in half, and typically differed by a factor of two in the rest."}, "notes": ["The remaining notes are on the crystal's structure and ground state.", "r²SCAN puts the magnetic metals Cr, Fe and Co too low in energy beside many of their compounds, so one that has been made can seem unstable, most of all where that element is among its competing phases.", "r²SCAN can give a metal moments that are too large, or that the real one lacks, and can choose the wrong order."], "values": {"log_moment_slope_with_log_volume": 5.24, "hydrostatic_bulk_modulus_GPa": 92.3}, "structure": {"cell": {"a": 10.983, "b": 3.981, "c": 7.098, "beta": 126.91}, "sites": [["La", "4i", 0.4406, 0, 0.6902], ["Co", "4i", 0.1847, 0, 0.0701], ["Si", "4i", 0.1921, 0, 0.7556], ["C", "2a", 0, 0, 0]], "relaxed_in": "r²SCAN", "starting_structure": "a calculated one from the Alexandria database"}, "ground_state": {"method": "r²SCAN", "program": "dft", "energy_above_hull_meV_per_atom": 9, "magnetic_order": "antiferromagnetic"}, "notes_on_the_results": {"notes": ["With 2% less and more volume (steps of 0.02 in ln V), and the shape and atoms relaxed, in the same magnetic order, the pressure changes by +1.92 and −1.77 GPa, which is a bulk modulus of 92.3 GPa. Each 1% of volume changes a by 0.34%, b by 0.24% and c by 0.26%, and the angles too.", "The integral of the spin density's size, which is 0.22 μB per atom, changes by −10.73% when squeezed and by +10.22% when stretched, so d ln m/d ln V is 5.24."]}, "run_times": {"this_property": ["r²SCAN relaxation in a fixed cell, 9 runs (14 atoms, 384 k-points, spin-polarised): from 72 s (2 steps) to 2.5 min (4 steps) on 16 vCPUs (AMD EPYC), summing to 15 min."]}}